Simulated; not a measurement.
{"formula": "CaFe2Al2B", "space_group": "P4/mmm", "property": "plasma frequency and Fermi velocity", "method": {"name": "r²SCAN", "program": "The DFT code and BoltzTraP2 26.3.1", "known_error": "In our tests on 28 metals, its plasma frequencies missed the measured ones by 13% in the median and were mostly too high, most of all in the magnets Fe and FeSn, at 1.7 and 2.6 times the measured."}, "notes": ["BoltzTraP2 interpolated the bands from 510 irreducible k-points. The sums over the Fermi surface are at 300 K, without spin–orbit coupling, averaged over magnetic domains. The plasma frequency is Drude's, unscreened. All electrons are taken to have one mean free path λ, which isn't calculated. Correlations that make electrons heavier are left out.", "These are the figures of the magnetic order that is given, and can change much with that order.", "The remaining notes are on the crystal's structure and ground state.", "r²SCAN puts the magnetic metals Cr, Fe and Co too low in energy beside many of their compounds, so one that has been made can seem unstable, most of all where that element is among its competing phases.", "r²SCAN can give a metal moments that are too large, or that the real one lacks, and can choose the wrong order."], "caution": "The crystal's structure or ground state is in some doubt; see the notes after the results.", "values": {"plasma_frequency_eV": 2.83, "rms_fermi_velocity_1e5_m_per_s": 3.23, "resistivity_times_mean_free_path_1e-16_ohm_m2": 20.9, "lowest_plasma_frequency_eV": 2.19, "highest_plasma_frequency_eV": 3.1, "resistivity_times_mean_free_path_along_best_axis_1e-16_ohm_m2": 18.3, "resistivity_times_mean_free_path_along_worst_axis_1e-16_ohm_m2": 29.2}, "structure": {"cell": {"a": 4.011, "c": 5.635}, "sites": [["Ca", "1a", 0, 0, 0], ["Fe", "2e", 0, 0.5, 0.5], ["Al", "2h", 0.5, 0.5, 0.2431], ["B", "1b", 0, 0, 0.5]], "relaxed_in": "r²SCAN", "starting_structure": "a calculated one from the Alexandria database"}, "ground_state": {"method": "r²SCAN", "program": "dft", "energy_above_hull_meV_per_atom": 126, "magnetic_order": "antiferromagnetic"}, "notes_on_the_results": {"notes": ["The plasma frequency is 3.10 eV in the ab plane and 2.19 along c, with a root mean square of 2.83. On their own k-mesh, these sums have 0.44 states per eV and atom at the Fermi level.", "The resistivity times λ is 18.3 × 10⁻¹⁶ Ω m² in the ab plane and 29.2 along c, with a harmonic mean of 20.9.", "The remaining notes are on the crystal's structure and ground state.", "In its magnetic order, a distortion strains the crystal by up to 1.3%, which is averaged out in the structure that is given."]}, "run_times": {"this_property": ["r²SCAN single point with band energies, 5 runs (12 atoms, 490 k-points, spin-polarised): from 18 s (bands at 80 k-points) to 53 s (bands at 320 k-points) on 16 vCPUs (Intel Xeon), summing to 3.4 min.", "BoltzTraP2, band interpolation and Boltzmann transport, 3 runs (12 atoms, 10 bands): from 3 s (80 irreducible k-points) to 4 s (510 irreducible k-points) on 4 vCPUs (AMD EPYC), summing to 10 s.", "Together these used 56 vCPU-minutes."]}}